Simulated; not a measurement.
{"formula": "Ca(SCN)2·4H2O", "space_group": "P3_221", "property": "Pockels effect", "method": {"name": "r²SCAN perturbation theory for χ⁽²⁾, the Raman tensors and the Born charges, and r²SCAN+rVV10 finite displacements for the vibrations at Γ, in a clamped cell at 0 K and at low optical frequency", "program": "The DFT code, with our own scripts for combining those by Veithen, Gonze and Ghosez's formula", "known_error": "In our tests on ten bulk crystals with gaps over 1.5 eV in r²SCAN, a main entry was typically 16% from the measured one and 0.6 to 1.3 times it, but three or four times off against films of AlN and GaN, and other entries were rougher."}, "notes": ["r is in Voigt's notation, with x along a and z along c. Symmetry gives the entries that aren't listed, and all change sign in the inverted crystal.", "Each largest value is over all polarisations of the light and directions of the field. The field's sense, which isn't given, is the one that makes r positive, and its parts' signs follow that.", "A field E changes the refractive index n by −n³rE/2.", "The remaining notes are on the crystal's structure and ground state.", "The gap in r²SCAN+rVV10 is typically 20 to 30% too narrow, by our tests."], "structure": {"cell": {"a": 7.843, "c": 12.481}, "sites": [["Ca", "3a", 0.0017, 0, "2/3"], ["C", "6c", 0.2216, 0.7418, 0.782], ["O", "6c", 0.0154, 0.8167, 0.493], ["O", "6c", 0.0203, 0.3152, 0.6772], ["N", "6c", 0.1358, 0.7986, 0.7303], ["H", "6c", 0.0785, 0.423, 0.9622], ["H", "6c", 0.1002, 0.7917, 0.1552], ["H", "6c", 0.1159, 0.4331, 0.639], ["H", "6c", 0.1244, 0.7898, 0.4965], ["S", "6c", 0.3249, 0.66, 0.1915]], "relaxed_in": "r²SCAN+rVV10", "starting_structure": "a measured one from the Crystallography Open Database"}, "values": {"largest_r_pm_per_V": 0.95, "largest_n3r_pm_per_V": 4.18, "largest_n3r_over_the_permittivity_along_the_field_pm_per_V": 0.86, "of_the_largest_r": {"light_polarised": "at θ = 59° from z and φ = 30° from x", "field": "along b", "electrons_part_pm_per_V": 0.11, "ions_part_pm_per_V": 0.84, "clamped_permittivity_along_the_field": 4.87, "vibrations_that_give_most": [{"frequency_cm-1": 124, "part_pm_per_V": 0.86, "kinetic_energy": "34% on S, 23% on O, 21% on N and 11% on Ca"}, {"frequency_cm-1": 135, "part_pm_per_V": 0.86, "kinetic_energy": "49% on O and 28% on N"}]}, "r_pm_per_V": {"r11": -0.61, "r41": -0.57}, "electrons_parts_pm_per_V": {"r11": -0.15, "r41": 0.0}, "ions_parts_pm_per_V": {"r11": -0.45, "r41": -0.57}, "refractive_indices_for_light_polarised": {"across c": 1.638, "along c": 1.633}}, "ground_state": {"method": "r²SCAN+rVV10", "program": "dft", "energy_above_hull_meV_per_atom": 120, "magnetic_order": "none"}, "notes_on_the_results": {"notes": ["The electrons' response keeps r²SCAN's own gap, which is about 4.9 eV on its k-mesh, though a mesh can miss the band edges. The cell is clamped, as above its acoustic resonances, so the part that a piezoelectric strain adds is left out.", "An assumed error of 0.06 eV/Å² in the force constants could change the largest r by about 0.41 pm/V.", "The product n³r is largest for about the same light and field as r.", "The ratio of n³r to the clamped permittivity along the field is largest for about the same light and field as r.", "The CN groups and groups that contain hydrogen are held in one orientation here. In a real crystal such groups often turn or are disordered, which can average their share of the effect away."]}, "run_times": {"this_property": ["r²SCAN DFPT Raman tensors and χ⁽²⁾ with their ground state (57 atoms, 2×2×2 k-mesh, 18-point k-mesh for the density and further k-points of its own for the field's response): 3.5 min on 16 vCPUs (Intel Xeon).", "r²SCAN+rVV10 finite-difference Γ-point phonons with their ground state (57 atoms, 18 k-points): 13 min on 16 vCPUs (Intel Xeon).", "r²SCAN DFPT permittivity and Born charges with their ground state (57 atoms, 18 k-points, further k-points of its own for the field's response): 44 s on 16 vCPUs (Intel Xeon).", "Together these used 4.5 vCPU-hours."]}}